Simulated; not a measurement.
{"formula": "V3Cr2Pd", "space_group": "P4/mmm", "property": "Bader charges", "method": {"name": "r²SCAN, with Bader's analysis of the density", "program": "our DFT code", "known_error": "In our tests on over 100 crystals, our DFT code's and VASP's mean charges of an element differed by 0.01 e in the median, and by about 0.3 e at most, in perchlorates, where our DFT code's match a calculation with all the electrons."}, "notes": ["Sites are numbered by element in the order of the structure's list, and are given only where an element's atoms differ by 0.05 e or more.", "A Bader charge is not an oxidation state: in a salt it's usually smaller, and in an alloy it also counts how the atoms share the space.", "Our own script averages the atoms' charges, and gives any maximum of the density on a bond between two like atoms of a non-metal or metalloid to those atoms.", "Electrons between the atoms, as in an electride, count as an atom's unless the density has a maximum there.", "The remaining notes are on the crystal's structure and ground state.", "r²SCAN puts the magnetic metals Cr, Fe and Co too low in energy beside many of their compounds, so one that has been made can seem unstable, most of all where that element is among its competing phases.", "r²SCAN can give a metal moments that are too large, or that the real one lacks, and can choose the wrong order."], "values": {"mean_charges_e": {"V": 0.62, "Cr": -0.39, "Pd": -1.09}, "charges_of_unlike_sites_e": {"V1": 0.53, "V2": 0.67}, "mean_basin_volumes_Å3": {"V": 11.3, "Cr": 13.8, "Pd": 18.7}}, "structure": {"cell": {"a": 2.977, "c": 9.059}, "sites": [["V", "1a", 0, 0, 0], ["V", "2g", 0, 0, 0.3153], ["Cr", "2h", 0.5, 0.5, 0.1629], ["Pd", "1d", 0.5, 0.5, 0.5]], "relaxed_in": "r²SCAN", "starting_structure": "a calculated one from the Alexandria database"}, "ground_state": {"method": "r²SCAN", "program": "our DFT code", "energy_above_hull_meV_per_atom": 54, "magnetic_order": "ferrimagnetic"}, "run_times": {"this_property": ["Our DFT code, r²SCAN single point with Bader charges (6 atoms, 1,152 k-points, spin-polarised): 77 s on 4 vCPUs (AMD EPYC)."]}}